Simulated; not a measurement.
{"formula": "Tl3In3SnBr8", "space_group": "R-3m", "property": "refractive index and optical absorption", "method": {"name": "r²SCAN+rVV10 by independent particles, moved to HSE06's gap, without excitons, local fields, phonons or spin–orbit coupling", "program": "dft", "known_error": "In our tests on 54 crystals with direct gaps over 1.2 eV, it missed the refractive index measured below the gap by 3% on average, while Abbe numbers were about a quarter too high, and absorption near the edge was often only half the measured."}, "notes": ["The onsets share the error of HSE06's gap. In our tests on 150 semiconductors to which it gave 1 to 4 eV, HSE06 missed the measured gap by 0.3 eV on average, and was up to about 1 eV too narrow in ionic ones.", "In our tests on five halides of Tl or Pb, HSE06's gap with the coupling was 0.4 to 1.0 eV narrower than the measured one.", "The remaining notes are on the crystal's structure and ground state.", "Without spin–orbit coupling, the gap in r²SCAN+rVV10 of a halide of Tl or Pb is typically about 10% too narrow.", "With spin–orbit coupling a gap in r²SCAN+rVV10 is usually too narrow, so it needn't be nearer the real one than the gap without."], "caution": "Some of these results are doubtful; see the notes after them.", "values": {"refractive_index_at_long_wavelengths": 2.24, "electronic_permittivity": 5.02, "refractive_index_at_589_nm": 2.44, "refractive_index_at_589_nm_by_polarisation": {"across c": 2.44, "along c": 2.43}, "birefringence_at_long_wavelengths": 0.001, "birefringence_at_589_nm": 0.004, "abbe_number": null, "onset_of_direct_absorption_at_1_per_μm_eV": 2.4, "onset_above_band_gap_eV": 0.18, "onset_of_direct_absorption_at_10_per_μm_eV": 3.29, "direct_absorption_at_589_nm_per_μm": 0, "efficiency_of_an_ideal_solar_cell_0.5_μm_thick_by_direct_absorption_percent": 14.6}, "structure": {"cell": {"a": 9.255, "c": 22.788}, "sites": [["Tl", "9d", 0.5, 0, 0.5], ["In", "9e", 0.5, 0, 0], ["Sn", "3a", 0, 0, 0], ["Br", "6c", 0, 0, 0.2508], ["Br", "18h", 0.1535, 0.8465, 0.076]], "relaxed_in": "r²SCAN+rVV10", "starting_structure": "a calculated one from the Alexandria database"}, "ground_state": {"method": "r²SCAN+rVV10", "program": "dft", "energy_above_hull_meV_per_atom": 83, "magnetic_order": "none"}, "notes_on_the_results": {"notes": ["Every transition is moved up by 0.41 eV, which makes the least direct gap 2.22 eV, as in HSE06. That is also its band gap.", "The transition across r²SCAN+rVV10's least direct gap, at Γ, is allowed: its Kane energy 2|p|²/m is 1.79 eV, as a mean over polarisations (1.9 across c and 1.6 along c). That is summed over the 3 transitions within about 0.03 eV of the lowest.", "The polarisations' onsets lie close together: their spread, from where one reaches 1 per μm to where all do, is 0.02 eV.", "Up to 9 eV, the mean ε₂, smoothed by 0.1 eV, has peaks of 3.2 at 3.7 eV and 12 at 5.2 eV.", "The mean index rises by 0.1965 from 656 to 486 nm, for an Abbe number of 7.3, which doesn't count, since the crystal absorbs at or near those wavelengths.", "Sunlight (AM1.5G) offers 10.3 mA/cm² above the band gap of 2.22 eV, of which a film 500 nm thick on a mirror, with no reflection at its front, absorbs 8.3. With only the radiative loss of a perfect absorber with that gap, a film's efficiency would be 14.6%.", "Spin–orbit coupling, which is left out, narrows the least direct gap by 0.13 eV, and may move the onsets by as much. The absorption at 589 nm could then be much stronger."]}, "run_times": {"this_property": ["HSE06 single point (15 atoms, 16 k-points): 26 s on 16 vCPUs (Intel Xeon).", "r²SCAN+rVV10 single point with independent-particle optics (15 atoms, 3×3×3 k-mesh, 169 bands, k·p interpolation between the k-points): 88 s on 4 vCPUs (Intel Xeon).", "r²SCAN+rVV10 single point with independent-particle optics (15 atoms, 3×3×3 k-mesh, 1 k-point for the optics, 32 empty bands): 44 s on 4 vCPUs (Intel Xeon).", "Together these used 16 vCPU-minutes."]}}